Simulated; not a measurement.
{"material": "amorphous Sn₄₇Ga₄₅Zn₈ oxide", "nominal_atomic_percent": {"Ga": 16.7, "O": 62.89, "Sn": 17.44, "Zn": 2.97}, "how_its_cells_were_made": "The learned potential PET-MAD-S 1.6 cooled 6 melts of about 98 atoms (starting temperature 3200 to 3800 K) at 71 to 220 K/ps, with its pressure corrected to DFT's, to 45% of their starting temperature, and then to 300 K in a few ps. VASP, in r²SCAN+rVV10 without spin, then relaxed each glass's atoms and volume at 0 K. Springs kept the hot anions from pairing. So fast a quench leaves more disorder than a real glass has, and the composition may really crystallise or unmix.", "cell": "Number 6 of 6. One cell's values scatter about the glass's.", "atoms_in_the_cell": {"Ga": 16, "O": 63, "Sn": 18, "Zn": 3}, "structure": {"method": "A learned potential's quench, last relaxed in r²SCAN+rVV10 by our DFT code.", "cubic_cell_side_angstrom": 10.849, "positions_angstrom": {"Ga": [[4.54, 0.24, 4.46], [6.01, 2.88, 5.09], [7.15, 9.6, 2.94], [2.96, 1.86, 1.86], [9.17, 8.47, 0.95], [1.78, 7.5, 7.54], [10.75, 1.33, 8.0], [1.23, 4.26, 2.45], [2.68, 4.85, 9.01], [6.56, 8.51, 10.73], [8.22, 10.8, 9.27], [6.67, 4.37, 2.13], [10.65, 4.65, 8.21], [9.58, 8.6, 4.27], [5.53, 5.61, 9.32], [4.2, 4.49, 3.46]], "O": [[10.66, 4.31, 1.2], [10.79, 9.6, 0.56], [5.5, 10.37, 0.27], [7.36, 2.84, 1.19], [6.68, 4.2, 9.75], [5.76, 5.51, 7.59], [9.96, 1.55, 1.54], [9.58, 7.0, 10.48], [4.41, 1.91, 5.22], [4.41, 0.81, 2.53], [2.73, 8.84, 8.47], [4.62, 8.22, 0.2], [3.27, 3.25, 8.51], [2.72, 3.35, 2.96], [0.27, 8.13, 8.49], [6.99, 1.32, 9.67], [7.17, 0.49, 2.19], [9.03, 5.56, 8.27], [2.91, 6.0, 7.53], [3.13, 8.14, 2.46], [7.65, 7.53, 7.09], [6.24, 2.73, 7.03], [5.32, 4.63, 5.0], [8.28, 3.96, 3.43], [9.11, 3.66, 9.86], [4.19, 0.67, 8.66], [7.94, 5.53, 1.43], [1.91, 7.67, 10.83], [9.79, 0.99, 3.96], [1.63, 2.4, 0.32], [4.95, 5.55, 2.07], [9.04, 2.24, 7.23], [6.72, 6.77, 10.09], [0.98, 5.33, 9.54], [4.17, 2.14, 0.35], [8.95, 6.88, 4.4], [9.76, 0.95, 9.57], [2.06, 5.6, 1.52], [1.36, 0.42, 8.94], [1.9, 7.88, 5.72], [7.43, 1.73, 4.72], [10.34, 7.09, 2.01], [2.98, 10.12, 4.79], [3.93, 5.57, 10.18], [5.96, 9.02, 8.65], [10.15, 8.73, 6.05], [0.48, 2.98, 8.62], [9.13, 9.53, 2.56], [1.93, 0.35, 2.22], [3.22, 5.99, 4.5], [5.24, 9.44, 3.38], [4.99, 7.79, 5.77], [8.2, 9.35, 10.32], [10.8, 0.46, 6.41], [7.85, 9.66, 4.8], [5.58, 3.2, 3.07], [5.46, 10.56, 6.07], [8.04, 10.52, 7.41], [2.91, 10.31, 10.78], [0.44, 9.33, 3.8], [0.28, 4.94, 3.85], [7.25, 8.26, 1.61], [0.28, 5.92, 6.84]], "Sn": [[4.3, 9.68, 9.37], [9.36, 5.6, 2.99], [2.81, 1.71, 9.65], [3.51, 8.24, 4.46], [3.94, 9.86, 1.68], [0.01, 10.69, 2.41], [9.57, 7.3, 7.25], [1.22, 9.4, 9.88], [6.65, 9.11, 6.62], [6.04, 1.41, 0.73], [4.5, 5.91, 6.24], [8.25, 5.5, 10.26], [3.63, 6.69, 1.0], [8.84, 0.67, 5.78], [7.56, 2.88, 8.48], [8.38, 1.99, 2.87], [0.49, 6.33, 0.41], [10.5, 2.55, 10.75]], "Zn": [[1.05, 9.9, 5.55], [4.86, 1.36, 7.06], [1.2, 6.09, 5.07]]}}, "density": {"method": "The volume that VASP's r²SCAN+rVV10 gave after the learned potential's quench.", "known_error": "It was 4% from the measured density (root mean square) in 45 oxide glasses and dense films.", "g_per_cm3": 5.79}, "thermal_conductivity": {"method": "Calculated by the harmonic theory of Allen and Feldman, in r²SCAN+rVV10 without spin, by our plane-wave PAW DFT code. That relaxed the cell's atoms again at its volume, to 0.003 eV/Å, and found its force constants by perturbation theory, at 500 eV and Γ. They were interpolated to 4×4×4 wavevectors, with the long-ranged forces of the Born charges. A mode's diffusivity sums its couplings to the others by the heat flux, and we gave that sum's delta function a Gaussian's standard deviation of 1.1 meV, which is four spacings of the lower half of the modes. The modes have Bose–Einstein statistics, and the structure is frozen at every temperature. Anharmonicity, the long free paths of sound waves, any electrons' heat and a film's interfaces are left out.", "known_error": "It usually reads low, and it failed its check on films. For about 55 bulk oxide glasses at room temperature, it gave a median 0.8 of the measured value, and 0.65 to 1.1 for eight in ten. About a quarter of those were measured as diffusivities, which we multiplied by our own heat capacities. For 19 oxide and nitride films the median was 0.8 too, but that range was 0.5 to 1.6, and it predicted the changes between one laboratory's films no better than assuming none. In–Zn and In–Ga–Zn oxides read 0.45 to 0.75, and no oxide of Hf or Zr could be checked. Other temperatures are nearly unchecked, and the cold values can be much lower still, as Si₃N₄'s was at 100 K.", "at_300_k_w_per_m_k": 0.769, "along_x_y_and_z_at_300_k_w_per_m_k": [0.824, 0.736, 0.746], "by_temperature_w_per_m_k": {"100 K": 0.414, "150 K": 0.555, "200 K": 0.652, "250 K": 0.721, "300 K": 0.769, "400 K": 0.828, "500 K": 0.861, "600 K": 0.88}}, "dielectric_response": {"method": "Perturbation theory in r²SCAN+rVV10 by our DFT code, on a shifted 2×2×2 mesh, with the ions' part from the harmonic modes at Γ. One soft mode can dominate that part in a cell.", "known_error": "These weren't themselves checked against measurements. In 356 oxide cells both constants were a median 2% above those of a method in VASP, whose static constant erred by about 25% against measured oxides. That one was 1.6 to 1.8 times too high for five of nine films with much La or Zr, and only 0.4 to 0.6 of the four highest measured constants, those of Nb₂O₅, SrTa₂O₆, LaLuO₃ and a bismuth borate.", "electronic_dielectric_constant": 3.91, "static_dielectric_constant": 13.1, "mean_born_charges_e": {"Ga": 2.99, "O": -2.01, "Sn": 4.02, "Zn": 2.19}}, "notes_on_the_results": {"remarks": ["1 of the 6 melts showed Bragg peaks at first, and ended amorphous only when cooled again, faster."]}, "run_times": ["r²SCAN+rVV10 relaxation, perturbation theory with a field and Allen–Feldman sums in our DFT code (100 atoms): 890 s on 16 vCPUs (Intel Xeon)."]}